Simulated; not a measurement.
{"title": "The binding of Ru–O pairs in Rh", "host": {"structure": "face-centred cubic", "space_group": "Fm-3m (225)", "sites_in_the_supercell": 108, "its_shortest_side_Å": 11.4}, "method": "Plane-wave PAW DFT in VASP 6.6.1, at 0 K and with no zero-point energy, in one periodic supercell of the ideal crystal. The learned potential PET-MAD proposed starts, and r²SCAN relaxed them. PBEsol and RPBE are single points on those structures, scaled to each one's own volume, and might themselves prefer others. All three share r²SCAN's corrections for a denser k-mesh and for elastic images. Relaxations were at a fixed lattice, at 420 eV on a 2×2×2 shifted mesh. The pairs' began shaken, and any symmetry that they nearly ended with was then made exact. The guests' values are from final single points at 500 eV, on a 4×4×4 shifted mesh, with Gaussian smearing of 0.2 eV extrapolated to none. The denser mesh is 6×6×6 shifted, with r²SCAN's density held, so VASP warns of its stress and forces, which aren't used. The potential relaxed 35 placings of the pair, and r²SCAN 3 of those: the nearest few, and the potential's lowest. So a lower form, or a bound one further apart, can have been missed. Sites are compared without the correction for images, with a replaced atom going to the bulk. Alone, Ru was first relaxed without spin, and then given a starting moment in the final point. No lone moment over 0.15 μB lasted, and the pairs ran without spin. A run with spin began with a few cycles of PBEsol+U, which aren't meant to converge, so that its moments started full. No value has a U.", "definitions": "A binding energy is the total energy of the two lone guests' cells, less that of the pair's cell and the perfect one, so it's positive where they attract. It's corrected for each cell's elastic energy with its periodic images, by point dipoles in an anisotropic continuum, from r²SCAN's stresses and stiffness in all three methods. Each guest is on the site that r²SCAN found lowest for it alone, of those listed as tried, and may shift in a pair. Only the lowest place of each sort is given, and another, such as a second kind of void, can lie within 0.03 eV. The host lacks only the atoms that the guests replace. No further vacancy, antisite or third guest takes part, and nothing precipitates, though any of those may lie far lower. Spins are collinear, with no spin–orbit coupling. A relaxation volume is that by which the free crystal would swell, and a moment is that in the atom's own sphere. A guest's neighbours are the host's atoms up to 0.35 Å beyond its nearest. A lone guest's offset of under 0.1 Å from its site may only be left from a shaken start.", "lab_check": "Pairs of a substitutional and an interstitial guest missed our mark against measurements. For O with Ti, V and Ta in Nb, r²SCAN binds too weakly by 0.19, 0.14 and 0.24 eV (27, 25 and 80%), so its mean error is 37% of their mean binding, where the mark was 30%. The signs and the order are right. Those measurements (Lauf and Altstetter, Acta Metall. 27, 1979) rest on a model of trapping in alloys of a few per cent. No other host, and no interstitial but O, was checked.", "known_errors": "The cell's size is probably the largest error. Going from 108 to 256 atoms moved r²SCAN's binding energy of the closest pair by 0.004 eV (2%) for Al–Al in Cu and 0.005 (10%) for Cu–Cu in Al, but by 0.08 (48%) for Ti–O in Al, whose greatest fell by 0.06 (60%). So one of under about 0.1 eV may be the cell's, even where the methods agree. Relaxing at the coarser settings can leave 0.02 eV, which is 20% of a weak binding of 0.1 eV. In five cases, denser meshes moved r²SCAN's by up to 0.024 eV (at most 14% of a case's largest), and the other two methods', with the shared correction, by up to 0.04 (at most 42%). In two, a higher cutoff with harder datasets moved them by up to 0.008 eV (5%). Those tests moved a lone guest's relaxation volume by up to 1.3 Å³ (20%). A harder search with the same potential, from another seed, found no lower pair in 6 of 6 cases. All these tests were in Al or Cu, but for one of the self-consistent mesh in Mo. Halving the smearing moves a binding energy by 0.005 eV on average (5% of a weak one), and by up to 0.025. No second code has repeated these values.", "host's_volume_per_atom_Å³": {"r²SCAN": 13.77, "PBEsol": 13.5, "RPBE": 14.31}, "lone_guests_in_r²SCAN": {"Ru": {"site": "in place of Rh", "neighbours_Å": "12 Rh at 2.68", "off_its_site_Å": 0.0, "Bader_charge": 0.23, "moment_μB": 0.0, "relaxation_volume_Å³": -0.2, "principal_elastic_dipoles_eV": [-0.3, -0.3, -0.3]}, "O": {"site": "between the sites", "other_sites_tried_eV_above_it": {"off-centre in a vacancy of Rh": 0.26}, "neighbours_Å": "4 Rh at 1.91", "Bader_charge": -0.85, "relaxation_volume_Å³": 11.9, "principal_elastic_dipoles_eV": [20.9, 20.9, 20.9]}}, "pairs": [{"distance_Å": 1.91, "binding_energy_eV": {"r²SCAN": 0.14, "PBEsol": 0.139, "RPBE": 0.138}, "of_which_the_corrections_eV": {"for_images": -0.002, "to_the_densest_mesh": -0.002}, "r²SCAN": {"shared_neighbours": 0, "change_in_relaxation_volume_Å³": -0.1, "host's_largest_move_Å": 0.26, "Ru": {"neighbours_Å": "3 Rh at 2.50, 6 Rh at 2.70", "off_its_site_Å": 0.29, "Bader_charge": 0.48}, "O": {"neighbours_Å": "3 Rh at 1.92", "Bader_charge": -0.88}}}, {"distance_Å": 3.19, "binding_energy_eV": {"r²SCAN": -0.069, "PBEsol": -0.059, "RPBE": -0.062}, "of_which_the_corrections_eV": {"for_images": -0.002, "to_the_densest_mesh": 0.0}, "r²SCAN": {"shared_neighbours": 2, "change_in_relaxation_volume_Å³": 0.0, "host's_largest_move_Å": 0.27, "Ru": {"neighbours_Å": "3 Rh at 2.66, 2 Rh at 2.67, 2 Rh at 2.68, 1 Rh at 2.70, 2 Rh at 2.71, 2 Rh at 2.72", "off_its_site_Å": 0.03, "Bader_charge": 0.22}, "O": {"neighbours_Å": "4 Rh at 1.91", "Bader_charge": -0.85}}}, {"distance_Å": 4.2, "binding_energy_eV": {"r²SCAN": 0.037, "PBEsol": 0.04, "RPBE": 0.038}, "of_which_the_corrections_eV": {"for_images": -0.002, "to_the_densest_mesh": 0.0}, "r²SCAN": {"shared_neighbours": 1, "change_in_relaxation_volume_Å³": -0.1, "host's_largest_move_Å": 0.27, "Ru": {"neighbours_Å": "1 Rh at 2.54, 1 Rh at 2.64, 2 Rh at 2.65, 2 Rh at 2.66, 2 Rh at 2.68, 2 Rh at 2.71, 2 Rh at 2.73", "off_its_site_Å": 0.05, "Bader_charge": 0.24}, "O": {"neighbours_Å": "2 Rh at 1.91, 2 Rh at 1.92", "Bader_charge": -0.85}}}], "greatest_binding_energy_of_these_eV": {"r²SCAN": 0.14, "PBEsol": 0.139, "RPBE": 0.138}, "the_methods'_agreement": {"the_closest_form": "attracts in r²SCAN, PBEsol and RPBE", "each_method's_lowest_form": "attracts in r²SCAN, PBEsol and RPBE", "methods_that_prefer_another_form_than_r²SCAN's_by_over_0.02_eV": "none"}, "pairing_constant": {"about": "The number of pairs over the product of the lone guests' numbers, all three counted per host atom, in a dilute solution at equilibrium. It's summed over the listed forms that bind, each by its number of orientations, and has no vibrational or magnetic entropy, so it's good only to an order of magnitude at best. It's less sure where a lone guest rattles on its site, as F does in Cu, whose 24 orientations could as well count as one. The guests may not move fast enough to reach it.", "log10_at_100_°C": {"r²SCAN": 2.5, "PBEsol": 2.5, "RPBE": 2.5}, "log10_at_400_°C": {"r²SCAN": 1.8, "PBEsol": 1.8, "RPBE": 1.8}}, "atoms_near_r²SCAN's_lowest_pair_Å": "Ru 0.00 0.00 0.00; O -1.10 1.10 -1.10; Rh -2.22 2.22 -0.02; Rh -2.22 0.02 -2.22; Rh -0.02 2.22 -2.22; Rh 1.77 0.16 1.77; Rh -0.16 -1.77 1.77; Rh 1.77 -1.77 -0.16; Rh -2.07 0.16 1.74; Rh -0.16 2.07 1.74; Rh 1.74 2.07 -0.16; Rh -2.07 -1.74 -0.16; Rh 1.74 0.16 -2.07; Rh -0.16 -1.74 -2.07; Rh -3.99 0.16 -0.16; Rh -0.16 3.99 -0.16; Rh -0.16 0.16 -3.99; Rh -2.08 2.08 -3.98; Rh -3.98 2.08 -2.08; Rh -2.08 3.98 -2.08", "run_times": ["a reference's energy against its size, by r²SCAN in VASP (1 atoms): 79 s on 32 vCPUs (AMD EPYC).", "a reference's energy against its size, by PBEsol in VASP (1 atoms): 105 s on 32 vCPUs (AMD EPYC).", "a reference's energy against its size, by RPBE in VASP (1 atoms): 43 s on 32 vCPUs (AMD EPYC).", "a relaxation by r²SCAN at the quick settings, in VASP, 10 runs (108 to 109 atoms): 1,771 to 4,744 s each on 32 vCPUs (AMD EPYC, Intel Xeon).", "the strained host, for its stiffness, by r²SCAN in VASP, 6 runs (1 atoms): 308 to 544 s each on 32 vCPUs (AMD EPYC, Intel Xeon).", "tests of the perfect cell for a distortion and a moment, by r²SCAN in VASP (108 atoms): 8,045 s on 32 vCPUs (AMD EPYC).", "a single point by r²SCAN at the final settings, and on a denser mesh with its density held, in VASP, 7 runs (108 to 109 atoms): 3,075 to 25,815 s each on 32 vCPUs (AMD EPYC, Intel Xeon).", "a search with the learned potential PET-MAD, 6 runs: 23 to 141 s each on 8 vCPUs (AMD EPYC, Intel Xeon).", "a single point by PBEsol at the final settings, in VASP, 6 runs (108 to 109 atoms): 488 to 4,984 s each on 32 vCPUs (AMD EPYC, Intel Xeon).", "a single point by RPBE at the final settings, in VASP, 6 runs (108 to 109 atoms): 623 to 5,337 s each on 32 vCPUs (AMD EPYC, Intel Xeon)."]}